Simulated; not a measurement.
{"formula": "Ba2Pd3In4Sn", "space_group": "P-4m2", "property": "optical response and colour of a metal", "method": {"name": "r²SCAN", "program": "dft", "known_error": "In our tests on 21 metals, its reflectance near 633 nm missed the measured one by 4 percentage points in the median, but by 19 to 28 in copper, TiN and AuAl₂, and in an earlier test by 38 in VN."}, "notes": ["The spectrum is that of independent particles, without local fields or spin–orbit coupling. The free electrons' damping isn't calculated, but taken as 0.1 eV. The transitions between bands are smeared by 0.1 eV, and their lifetimes, which would smooth peaks and dips, are left out.", "A reflectance is a flat surface's at normal incidence, and the colour is that of its mirror reflection in daylight. They and ε are means over polarisations. The film is free-standing and has that mean ε, and the sunlight is AM1.5G. The sphere is far smaller than the wavelength, and a value for a range is a mean over photon energy.", "The lowest plasmon is taken as the first energy at which ε₁ rises through zero with an ε₂ under 2, or under 5 if that zero is sharp. The strongest peak of energy loss can lie far higher. Over 8 eV ε₁ often grazes zero, so the plasmon can be many eV wide, and another zero could have counted. Its energy hasn't been tested against measurement."], "values": {"unscreened_plasma_energy_of_free_electrons_eV": 3.68, "least_unscreened_plasma_energy_over_polarisations_eV": 1.92, "polarisation_of_plasmon_and_onset": "across c", "lowest_plasmon_eV": 10.8, "interband_onset_eV": null, "reflectance_percent": {"450 nm": 46, "550 nm": 60, "633 nm": 68, "650 nm": 68}, "permittivity_at_633_nm": {"ε1": -11, "ε2": 14}, "interband_ε2": {"0.5 eV": 68, "0.75 eV": 54, "1 eV": 32, "1.25 eV": 23, "1.5 eV": 26, "2 eV": 13, "3 eV": 8.2, "5 eV": 4.8}, "plasmonic_quality_−ε1/ε2_at_633_nm": 0.79, "colour_CIELAB": {"L*": 82, "a*": 1, "b*": 14, "C*": 14}, "sunlight_absorbed_by_an_opaque_piece_percent": 37, "daylight_through_a_10_nm_film_percent": 36, "width_of_hyperbolic_range_eV": 0.0, "absorption_of_a_small_sphere_in_water_um2_per_um3": {"400 to 700 nm": 26, "700 to 1350 nm": 5.2}, "mean_interband_ε2_from_800_to_2500_nm": 39}, "structure": {"cell": {"a": 4.754, "c": 11.419}, "sites": [["Ba", "2g", 0, 0.5, 0.2522], ["Pd", "1a", 0, 0, 0], ["Pd", "2g", 0, 0.5, 0.6205], ["In", "1c", 0.5, 0.5, 0.5], ["In", "1d", 0, 0, 0.5], ["In", "2g", 0, 0.5, 0.8577], ["Sn", "1b", 0.5, 0.5, 0]], "relaxed_in": "r²SCAN", "starting_structure": "a calculated one from the Alexandria database"}, "ground_state": {"method": "r²SCAN", "program": "dft", "energy_above_hull_meV_per_atom": 61, "magnetic_order": "none"}, "notes_on_the_results": {"notes": ["The free electrons' plasma energy is 3.68 eV (4.3 across c and 1.9 along c). The plasmon is given for light polarised across c, where the crystal conducts best. With the transitions between bands, the lowest plasmon lies at 10.80 eV, where that polarisation's ε₁ rises through zero and ε₂, with the free electrons' part, is 0.82.", "For light polarised across c, the ε₂ of the transitions between bands is already over 1 at 0.3 eV, the lowest energy that is looked at, so no onset is given. A clear window, in which it stays under 1 just above the plasmon, is looked for only where the plasmon lies under 5 eV.", "At 633 nm, depending on the polarisation, it reflects 67% across c and 69% along c, a contrast of 2 points.", "The absorption of a small sphere of it in water has no strong, clear peak between 0.5 and 5 eV, but rises to 83 μm² per μm³ by 5 eV. The sphere's plasmon needs ε₁ near −3.5 and a small ε₂.", "From 2.69 eV to 3.56 eV, ε₁ is negative for one polarisation and positive for another, and that is the widest of several such stretches. But to count as hyperbolic it has to be larger in size than ε₂ in both, and no such range is 0.05 eV wide. Within that stretch it comes nearest at 3.00 eV, where ε is −3.0 + 8.4i across c and 1.1 + 8.1i along c."]}, "run_times": {"this_property": ["r²SCAN single point with independent-particle optics (10 atoms, 256 k-points, 128-point k-mesh for the optics, 171 bands, k·p interpolation between the k-points): 2.2 min on 4 vCPUs (AMD EPYC)."]}}